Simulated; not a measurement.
{"formula": "BaPt4Sn12", "space_group": "Im-3", "property": "Bader charges", "method": {"name": "r²SCAN, with Bader's analysis of the density", "program": "our DFT code", "known_error": "In our tests on over 100 crystals, our DFT code's and VASP's mean charges of an element differed by 0.01 e in the median, and by about 0.3 e at most, in perchlorates, where our DFT code's match a calculation with all the electrons."}, "notes": ["A Bader charge is not an oxidation state: in a salt it's usually smaller, and in an alloy it also counts how the atoms share the space.", "Our own script averages the atoms' charges, and gives any maximum of the density on a bond between two like atoms of a non-metal or metalloid to those atoms.", "Electrons between the atoms, as in an electride, count as an atom's unless the density has a maximum there.", "The values leave out spin–orbit coupling."], "values": {"mean_charges_e": {"Ba": 1.24, "Pt": -1.23, "Sn": 0.31}, "mean_basin_volumes_Å3": {"Ba": 27.0, "Pt": 25.5, "Sn": 25.1}}, "structure": {"cell": {"a": 9.509}, "sites": [["Ba", "2a", 0, 0, 0], ["Pt", "8c", 0.25, 0.25, 0.25], ["Sn", "24g", 0, 0.1598, 0.3466]], "relaxed_in": "r²SCAN", "starting_structure": "a calculated one from the Alexandria database"}, "ground_state": {"method": "r²SCAN", "program": "our DFT code", "energy_above_hull_meV_per_atom": 0, "magnetic_order": "none"}, "run_times": {"this_property": ["Our DFT code, r²SCAN single point with Bader charges (17 atoms, 6×6×6 k-mesh): 58 s on 4 vCPUs (Intel Xeon)."]}}